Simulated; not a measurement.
{"formula": "La2Au4Zn3Ge", "space_group": "P-4m2", "property": "relaxed structure and formation energy", "method": {"name": "r²SCAN", "program": "our DFT code", "known_error": "On alloys and other crystals with few anions or none in our tests, it missed measured formation enthalpies by 0.05 eV per atom and volumes by 1.5% on average. Its competing phases and elements may have used any of our builds. Put on one zero, their energies agreed within 0.13 meV per atom in nine of ten, but about one magnetic run in fifty ended in another state."}, "notes": ["A learned potential took the relaxation's first steps, and DFT finished it. No distortion of lower symmetry was looked for, except any that an order of spins or orbitals brings, so the crystal may be unstable against one.", "The values with spin–orbit coupling rest on a further run, with no atom moved. All the others leave it out. In our tests on six compounds, our DFT code and VASP differed by 0.01 eV per atom on average in the coupling's effect on the formation energy.", "The hull is built from a list of measured and predicted phases of these elements, in the same method. Most of those were relaxed by a learned potential and then loosely by DFT, which in a few left the potential's cell as it was.", "In our tests the cohesive energies of 22 transition metals missed by 0.4 eV per atom on average, and a compound carries its elements' errors in proportion.", "The states at the Fermi level are averaged over about 0.1 eV.", "A label such as Au1 counts that element's sites, in the structure's order.", "The formation energy is relative to double hcp La, fcc Au, hcp Zn and diamond Ge.", "Our list of phases has no other structure of this formula, so none was compared."], "structure": {"cell": {"a": 4.498, "c": 10.235}, "sites": [["La", "2g", 0, 0.5, 0.2519], ["Au", "1a", 0, 0, 0], ["Au", "1b", 0.5, 0.5, 0], ["Au", "2g", 0, 0.5, 0.6289], ["Zn", "1c", 0.5, 0.5, 0.5], ["Zn", "2g", 0, 0.5, 0.8748], ["Ge", "1d", 0, 0, 0.5]], "relaxed_in": "r²SCAN", "before_relaxation": {"source": "a calculated one from the Alexandria database", "space_group": "P-4m2", "cell": {"a": 4.473, "c": 10.632}, "sites": [["La", "2g", 0, 0.5, 0.2553], ["Au", "1a", 0, 0, 0], ["Au", "1b", 0.5, 0.5, 0], ["Au", "2g", 0, 0.5, 0.633], ["Zn", "1c", 0.5, 0.5, 0.5], ["Zn", "2g", 0, 0.5, 0.8716], ["Ge", "1d", 0, 0, 0.5]]}}, "values": {"formation_energy_eV_per_atom": -0.624, "energy_above_hull_meV_per_atom": 56, "cohesive_energy_eV_per_atom": 3.61, "band_gap_eV": 0.0, "states_at_fermi_level_per_eV_per_atom": 0.56, "unenhanced_sommerfeld_coefficient_mJ_per_K2_per_mol_of_atoms": 1.33, "density_g_per_cm3": 10.7, "volume_Å3_per_atom": 20.71, "magnetic_order": "none", "formation_energy_with_spin_orbit_eV_per_atom": -0.646, "band_gap_with_spin_orbit_eV": 0.0, "states_at_fermi_level_with_spin_orbit_per_eV_per_atom": 0.53, "dimensions_of_bonding": 3, "is_polar": false, "nearest_neighbours_Å": {"Au–Zn": 2.52, "Au–Ge": 2.61, "La–Zn": 3.39}, "neighbours": {"La": "6 Zn (2 at 3.39 and 4 at 3.44 Å), 2 Ge at 3.39 Å and 8 Au (4 at 3.41 and 4 at 3.42 Å)", "Au1 and Au2": "4 Zn at 2.59 Å, 4 Au at 3.18 Å and 4 La at 3.42 Å [distorted cuboctahedron]", "Au3": "3 Zn (1 at 2.52 and 2 at 2.61 Å), 2 Ge at 2.61 Å and 4 La at 3.41 Å", "Zn1": "4 Au at 2.61 Å, 4 Ge at 3.18 Å and 4 La at 3.39 Å", "Zn2": "5 Au (1 at 2.52 and 4 at 2.59 Å) and 4 La at 3.44 Å", "Ge": "4 Au at 2.61 Å, 4 Zn at 3.18 Å and 4 La at 3.39 Å"}, "lowest_mixture_of_other_formulas": [{"formula": "La2Au6Zn3", "space_group": "R-3c", "share_of_atoms": 0.44, "formation_energy_eV_per_atom": -0.661, "structure_is_by_analogy": true}, {"formula": "LaAuGe", "space_group": "P6_3mc", "share_of_atoms": 0.3, "formation_energy_eV_per_atom": -0.977, "structure_is_from": "the Materials Project"}, {"formula": "LaAu4Zn9", "space_group": "I4/mcm", "share_of_atoms": 0.14, "formation_energy_eV_per_atom": -0.386, "structure_is_by_analogy": true}, {"formula": "LaAu2Zn9", "space_group": "I4_1/amd", "share_of_atoms": 0.12, "formation_energy_eV_per_atom": -0.356, "structure_is_from": "Alexandria"}], "energy_above_that_mixture_meV_per_atom": 56}, "notes_on_the_results": {"notes": ["No lower state came from starting with parallel or opposed spins."]}, "run_times": {"relaxation_and_ground_state": ["The learned potential PET-MAD, first guess at the structure, which DFT may not use (10 atoms): 14 s on 4 vCPUs (AMD EPYC).", "Our DFT code, r²SCAN single point, 8 runs (10 atoms): from 11 s (196 k-points, light settings) to 31 s (432 k-points) on 4 vCPUs (AMD EPYC), summing to 3.0 min.", "Our DFT code, r²SCAN single point, 4 runs (20 atoms, spin-polarised, light settings): from 18 s (98 k-points) to 37 s (96 k-points) on 16 vCPUs (AMD EPYC), summing to 99 s.", "Our DFT code, r²SCAN relaxation (10 atoms, 192 k-points, 5 steps): 15 s on 16 vCPUs (AMD EPYC).", "Our DFT code, r²SCAN single point with band energies (10 atoms, 216 k-points, bands at 121 k-points): 18 s on 16 vCPUs (AMD EPYC).", "Our DFT code, r²SCAN single point with density of states (10 atoms, 147 k-points, 1,176-point k-mesh for the density of states): 15 s on 16 vCPUs (AMD EPYC).", "Our DFT code, r²SCAN+SOC single point with density of states (10 atoms, 147 k-points, 1,176-point k-mesh for the density of states): 39 s on 16 vCPUs (AMD EPYC).", "Together these used 63 vCPU-minutes."]}}